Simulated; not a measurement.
{"material": "P-3m1 PtSe₂(0001) on I4/mmm Gd₂BiO₂(001)", "family": "joints between two conductors", "design": {"substrate": "Gd2BiO2", "film": "PtSe2", "fit": 1}, "method": "One abrupt interface between two stoichiometric slabs in vacuum, at 0 K, with the film strained to the substrate. Indices are on the axes of each space group's standard setting. Each crystal was relaxed beforehand in r²SCAN+rVV10 in VASP. The learned potential PET-MAD ranked its faces and endings, and with D3 chose the arrangement, and but for magnetic metals and some other magnets set the film's thinning and inner displacements and each slab's far face, which DFT holds as they are. r²SCAN+rVV10 in our DFT code (PAW, 480 eV, dipole correction) relaxed up to 6 Å on each side of the interface, and the same atoms of each slab alone, for up to three pairs of endings. The values are those of the pair with the highest work of separation less the cost of its two cuts, which is the potential's less what the bare slabs gain in DFT.", "check_against_measurements": {"summary": "The works were compared with published values for 30 pairs. The 6 pairs of solid elements, whose values rest on estimated surface energies, were 0.27 J/m² off (root mean square), but the 24 of a metal on a carbide, nitride or boride, mostly measured as liquid drops and then raised by 28% (the median by which the solid metals' calculated surface energies exceed their liquids' measured surface tensions), were 1.3 J/m² too high on average, and their differences hardly beat predicting none (1.15 against 1.26 J/m²). The work functions of 41 faces, nearly all of elements, were 0.31 eV off, and 0.11 eV too low on average. Works between other compounds, and the distance, are unchecked. About a fifth of the library was added after this comparison: most of its magnets, ordered alloys and semimetals, every crystal of over 24 atoms, and those with Pr, Nd or a noble gas.", "properties": {"work of separation": {"bar": "missed, with an error in a change of 1.18 J/m², against a bar of 0.45 and 1.44 for predicting no change", "least_change_taken_as_resolved": "1.45 J/m²"}, "contact potential": {"bar": "missed, with an error in a change of 0.41 eV, against a bar of 0.30 and 0.82 for predicting no change", "least_change_taken_as_resolved": "0.45 eV"}}}, "known_limit": "Where our DFT code holds a lanthanide's 4f shell in the core, it uses pslibrary's PAW files with an added f projector. That projector was set by agreement with VASP, so a repeat in VASP isn't wholly independent.", "warnings": ["The 4f electrons of Gd are held in the core, as for a trivalent atom, by pslibrary's PAW files with an added f projector that was set by agreement with VASP.", "Nothing tests how far the two crystals would react in time, or whether this interface could be grown. Other faces, endings or oxygen contents can give very different values."], "caution": "Some of these results are doubtful; see the notes after them.", "substrate": {"formula": "Gd2BiO2", "space_group": "I4/mmm", "lattice_lengths_A": [3.882, 3.882, 13.511], "face": "(001)", "cells_in_the_ending": 1, "outer_planes_before_relaxing": "Gd, O₂ at 1.1 Å, Gd at 2.3 Å", "on_the_relaxed_bare_face": "each element's outermost atom lies at a depth of 0.0 Å for Gd, 1.0 Å for O and 4.3 Å for Bi", "bare_work_function_eV": 3.96}, "film": {"formula": "PtSe2", "space_group": "P-3m1", "lattice_lengths_A": [3.73, 3.73, 5.346], "face": "(0001)", "cells_in_the_ending": 1, "outer_planes_before_relaxing": "Se, Pt at 1.3 Å, Se at 2.6 Å", "on_the_relaxed_bare_face": "each element's outermost atom lies at a depth of 0.0 Å for Se and 1.3 Å for Pt", "note": "The lattice lengths are the unstrained crystal's, and the bare levels the strained film's.", "bare_work_function_eV": 4.99}, "fit": "6 cells of PtSe₂(0001) on 5 of Gd₂BiO₂(001), with [11-20] along [010], in 75.4 Å² and 104 atoms; the film is strained by +4.1% and +0.1% in the plane and −2.9% along its normal", "values": {"work_of_separation_J_per_m2": 2.24, "shortest_distance_across_A": 2.88, "contact_potential_eV": 1.03}, "standard_errors": {"contact_potential_eV": 0.08}, "definitions": {"work_of_separation_J_per_m2": "The energy to part the interface into two relaxed slabs, with the film still strained.", "shortest_distance_across_A": "The shortest distance between an atom of the substrate and one of the film.", "contact_potential_eV": "The film's work function less the substrate's, on the bare faces that join.", "standard_errors": "Rough allowances for tied endings, a field in a slab, charge in r²SCAN's bands or a semimetal's gap on the k-mesh. They aren't statistical, and leave out the method's own error."}, "search": ["the learned potential PET-MAD, with D3's dispersion, relaxed 32 placings of 2 pairs of endings, and has a work of separation of 2.32 J/m² for this one", "Gd₂BiO₂ ends, before relaxing and in one cell of its face, in Gd, O₂ at 1.1 Å, Gd at 2.3 Å", "PtSe₂ ends, before relaxing and in one cell of its face, in Se, Pt at 1.3 Å, Se at 2.6 Å", "the potential has no spin, and was given Y in place of Gd"], "other_endings": [], "bonding": "shortest distance across 2.88 Å (Se–Gd, the film's atom first); contacts within 1.17 times their covalent radii and 0.7 Å of both atoms' shortest: Se–Gd 18.6 per nm² at 2.88–3.31 Å, Pt–Gd 2.7 per nm² at 3.54–3.60 Å", "structure": {"cell_A": [[3.882, 0.0, 0.0], [0.0, 19.41, 0.0], [0.0, 0.0, 40.32]], "symbols": "Bi Gd O O Gd Bi Gd O O Gd Bi Gd O O Gd Bi Gd O O Gd Bi Gd O O Gd Bi Gd O O Gd Bi Gd O O Gd Bi Gd O O Gd Bi Gd O O Gd Bi Gd O O Gd Se Pt Se Se Pt Se Se Pt Se Se Pt Se Se Pt Se Se Pt Se Se Pt Se Se Pt Se Se Pt Se Se Pt Se Se Pt Se Se Pt Se Se Pt Se Se Pt Se Se Pt Se Se Pt Se Se Pt Se Se Pt Se", "substrate_atoms": 50, "positions_from_the_learned_potential_A": [[3.87, 3.88, 7.04], [1.93, 1.94, 9.5], [1.93, 3.88, 10.61], [3.87, 1.94, 10.61], [3.87, 3.88, 11.69], [1.94, 1.94, 13.89], [3.87, 0.04, 16.05], [3.87, 1.95, 17.2], [1.93, 3.83, 17.06], [1.93, 1.98, 18.27], [3.87, 7.76, 7.04], [1.93, 5.82, 9.5], [1.93, 7.77, 10.61], [3.87, 5.82, 10.61], [3.87, 7.77, 11.69], [1.94, 5.82, 13.89], [3.87, 3.83, 15.98], [3.87, 5.79, 17.15], [1.95, 7.75, 17.27], [1.93, 5.7, 18.15], [3.87, 11.65, 7.04], [1.93, 9.71, 9.5], [1.93, 11.65, 10.61], [3.87, 9.71, 10.61], [3.87, 11.65, 11.69], [1.94, 9.71, 13.89], [0.0, 7.77, 16.09], [0.02, 9.72, 17.2], [1.94, 11.69, 17.3], [1.98, 9.71, 18.29], [3.87, 15.53, 7.04], [1.93, 13.59, 9.5], [1.93, 15.53, 10.61], [3.87, 13.59, 10.61], [3.87, 15.53, 11.69], [1.94, 13.59, 13.89], [3.88, 11.68, 16.12], [3.86, 13.65, 17.19], [1.94, 15.6, 17.11], [1.91, 13.74, 18.2], [3.87, 19.41, 7.04], [1.93, 17.47, 9.5], [1.93, 0.0, 10.61], [3.87, 17.47, 10.61], [3.87, 0.0, 11.69], [1.94, 17.47, 13.89], [3.87, 15.61, 16.01], [3.88, 17.52, 17.16], [1.92, 0.04, 17.17], [1.95, 17.51, 18.23], [2.43, 17.51, 33.28], [0.49, 18.57, 32.02], [0.49, 16.39, 30.77], [2.43, 17.42, 28.11], [0.49, 18.48, 26.85], [0.49, 16.3, 25.59], [2.53, 17.31, 22.98], [0.63, 18.32, 21.68], [0.2, 16.09, 20.18], [0.49, 14.28, 33.28], [2.43, 15.33, 32.02], [2.43, 13.16, 30.77], [0.49, 14.18, 28.11], [2.43, 15.24, 26.85], [2.43, 13.07, 25.59], [0.72, 14.1, 23.26], [2.51, 15.1, 21.9], [2.5, 12.9, 20.8], [2.43, 11.04, 33.28], [0.49, 12.1, 32.02], [0.49, 9.92, 30.77], [2.43, 10.95, 28.11], [0.49, 12.01, 26.85], [0.49, 9.83, 25.59], [2.44, 10.83, 23.3], [0.54, 11.9, 22.03], [0.23, 9.83, 20.57], [0.49, 7.81, 33.28], [2.43, 8.86, 32.02], [2.43, 6.68, 30.77], [0.49, 7.71, 28.11], [2.43, 8.77, 26.85], [2.43, 6.6, 25.59], [0.61, 7.53, 23.28], [2.42, 8.7, 22.05], [2.45, 6.66, 20.73], [2.43, 4.57, 33.28], [0.49, 5.63, 32.02], [0.49, 3.45, 30.77], [2.43, 4.48, 28.11], [0.49, 5.54, 26.85], [0.49, 3.36, 25.59], [2.4, 4.27, 22.94], [0.48, 5.45, 21.8], [0.04, 3.58, 20.03], [0.49, 1.34, 33.28], [2.43, 2.39, 32.02], [2.43, 0.21, 30.77], [0.49, 1.24, 28.11], [2.43, 2.3, 26.85], [2.43, 0.13, 25.59], [0.82, 1.08, 22.98], [2.55, 2.17, 21.66], [2.6, 0.01, 20.43]], "relaxed_positions_A": [[3.87, 3.88, 7.04], [1.93, 1.94, 9.5], [1.93, 3.88, 10.61], [3.87, 1.94, 10.61], [3.87, 3.88, 11.69], [1.94, 1.94, 13.89], [3.82, 0.0, 16.18], [3.85, 1.93, 17.32], [1.92, 3.81, 17.16], [1.92, 1.96, 18.43], [3.87, 7.76, 7.04], [1.93, 5.82, 9.5], [1.93, 7.77, 10.61], [3.87, 5.82, 10.61], [3.87, 7.77, 11.69], [1.94, 5.82, 13.89], [3.86, 3.81, 16.06], [3.84, 5.76, 17.24], [1.92, 7.71, 17.37], [1.9, 5.66, 18.33], [3.87, 11.65, 7.04], [1.93, 9.71, 9.5], [1.93, 11.65, 10.61], [3.87, 9.71, 10.61], [3.87, 11.65, 11.69], [1.94, 9.71, 13.89], [-0.02, 7.74, 16.16], [-0.0, 9.68, 17.28], [1.91, 11.67, 17.39], [1.96, 9.7, 18.41], [3.87, 15.53, 7.04], [1.93, 13.59, 9.5], [1.93, 15.53, 10.61], [3.87, 13.59, 10.61], [3.87, 15.53, 11.69], [1.94, 13.59, 13.89], [3.86, 11.65, 16.17], [3.83, 13.63, 17.17], [1.87, 15.62, 17.12], [1.89, 13.77, 18.3], [3.87, 19.41, 7.04], [1.93, 17.47, 9.5], [1.93, 0.0, 10.61], [3.87, 17.47, 10.61], [3.87, 0.0, 11.69], [1.94, 17.47, 13.89], [3.82, 15.61, 16.05], [3.82, 17.5, 17.28], [1.87, 0.01, 17.34], [1.87, 17.44, 18.45], [2.5, 17.51, 33.45], [0.56, 18.57, 32.19], [0.56, 16.39, 30.94], [2.5, 17.42, 28.28], [0.56, 18.48, 27.02], [0.56, 16.3, 25.76], [2.83, 17.28, 22.98], [0.93, 18.35, 21.8], [-0.08, 15.61, 19.9], [0.56, 14.28, 33.45], [2.5, 15.34, 32.19], [2.5, 13.16, 30.94], [0.56, 14.18, 28.28], [2.5, 15.24, 27.02], [2.5, 13.07, 25.76], [0.82, 14.12, 23.43], [2.65, 15.01, 22.06], [2.48, 12.83, 21.0], [2.5, 11.04, 33.45], [0.56, 12.1, 32.19], [0.56, 9.92, 30.94], [2.5, 10.95, 28.28], [0.56, 12.01, 27.02], [0.56, 9.83, 25.76], [2.47, 10.83, 23.51], [0.54, 11.88, 22.24], [0.11, 9.91, 20.67], [0.56, 7.81, 33.45], [2.5, 8.87, 32.19], [2.5, 6.69, 30.94], [0.56, 7.71, 28.28], [2.5, 8.77, 27.02], [2.5, 6.6, 25.76], [0.82, 7.51, 23.51], [2.57, 8.69, 22.33], [2.65, 6.76, 20.89], [2.5, 4.57, 33.45], [0.56, 5.63, 32.19], [0.56, 3.45, 30.94], [2.5, 4.48, 28.28], [0.56, 5.54, 27.02], [0.56, 3.36, 25.76], [2.58, 4.31, 23.07], [0.65, 5.51, 21.95], [0.09, 3.75, 20.07], [0.56, 1.34, 33.45], [2.5, 2.4, 32.19], [2.5, 0.22, 30.94], [0.56, 1.24, 28.28], [2.5, 2.3, 27.02], [2.5, 0.13, 25.76], [1.04, 1.35, 23.19], [2.82, 2.21, 21.84], [2.9, 0.03, 20.61]], "largest_force_eV_per_A": 0.043}, "notes_on_the_results": {"warnings": ["PtSe₂ has few states at its Fermi level, which its faces, strain or doping can therefore move, and it's calculated without spin–orbit coupling. On this k-mesh its slab shows a gap of 0.16 eV, within which that level is unsure, and the standard errors allow half of it.", "The crystals have begun to react or mix, and the values include that. These atoms have lost at least half of their shortest bonds to their own crystal, and are bonded to the other: 1 Se of PtSe₂ (from Pt to Gd).", "The calculated cell of PtSe₂ differs in shape from its measured one by over 5%, so the fit and the strains may not be the real crystal's."]}, "run_times": ["structure search with the learned potential PET-MAD and D3 (104 atoms): 128 s on 16 vCPUs (AMD EPYC).", "r²SCAN+rVV10 relaxation of a slab in our DFT code, 2 runs (50 to 104 atoms): 470 to 1,734 s each on 16 vCPUs (AMD EPYC, Intel Xeon).", "r²SCAN+rVV10 single point of a slab in our DFT code (104 atoms): 1,494 s on 60 vCPUs (AMD EPYC).", "r²SCAN+rVV10 single point of a slab in our DFT code (50 atoms): 663 s on 16 vCPUs (AMD EPYC).", "r²SCAN+rVV10 relaxation of a slab in our DFT code (54 atoms): 112 s on 16 vCPUs (Intel Xeon).", "r²SCAN+rVV10 single point of a slab in our DFT code (54 atoms): 200 s on 16 vCPUs (AMD EPYC)."]}